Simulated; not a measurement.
{"formula": "ZrFeIrAl", "space_group": "F-43m", "property": "phonon spectrum", "method": {"name": "harmonic phonons by finite displacements in r²SCAN", "program": "The DFT code for the forces and phonopy 4.13 for the interpolation, with our own scripts for the force constants and sums", "known_error": "In our tests of r²SCAN on insulators without moments, the highest optical frequency at Γ, without any longitudinal shift, was typically 1.3% from the measured one (91 crystals) and the entropy at 298 K 1.2% (62), with nine in ten within about 6 and 4%, but one soft polar mode was 30% too low."}, "notes": ["The force constants are from frozen waves at 6 distinct wavevectors, on a superlattice that is at least 12 Å across.", "The LO–TO splitting is from Born charges and ε∞ found by perturbation theory with r²SCAN.", "The optical frequencies at Γ are without the shift of the longitudinal modes.", "The sums over the modes are given whether or not the crystal survives to each temperature, and leave out anharmonicity and thermal expansion.", "An instability between the calculated wavevectors could be missed, as could a weak one to a uniform strain.", "The Debye temperature is that of a Debye spectrum with the same mean frequency, and can lie far from the usual one, which rests on the sound waves.", "The dispersion's lines are in the reciprocal axes of the conventional cell, and run from Γ up to the wave that doubles the primitive cell. A point with * is interpolated, which is least sure for the lowest branches, and can make a real mode imaginary. At ζ = 0 the longitudinal modes have their shift for that direction.", "The values leave out spin–orbit coupling.", "The remaining notes are on the crystal's structure and ground state.", "r²SCAN puts the magnetic metals Cr, Fe and Co too low in energy beside many of their compounds, so one that has been made can seem unstable, most of all where that element is among its competing phases.", "In an intermetallic compound, boride, carbide or silicide of a transition metal, the gap in r²SCAN can be too wide as well as too narrow."], "values": {"has_imaginary_modes": false, "highest_frequency_cm-1": 374, "optical_frequencies_at_gamma_cm-1": [206, 206, 206, 244, 244, 244, 296, 296, 296], "highest_longitudinal_frequency_at_gamma_cm-1": 311, "frequencies_at_zone_boundary_cm-1": {"L": [105, 105, 150, 189, 189, 234, 242, 242, 248, 289, 289, 311], "X": [118, 118, 158, 186, 186, 192, 222, 222, 233, 307, 307, 374]}, "dispersion_cm-1": {"(ζ, 0, 0)": {"ζ = 0": [0, 0, 0, 206, 206, 210, 244, 244, 273, 296, 296, 311], "ζ = 1/4*": [45, 45, 75, 201, 201, 212, 241, 241, 268, 298, 298, 321], "ζ = 1/2": [85, 85, 126, 189, 189, 215, 235, 235, 246, 302, 302, 347], "ζ = 3/4*": [111, 111, 151, 184, 184, 206, 227, 227, 231, 305, 305, 368], "ζ = 1": [118, 118, 158, 186, 186, 192, 222, 222, 233, 307, 307, 374]}, "(ζ, ζ, 0)": {"ζ = 0": [0, 0, 0, 206, 206, 210, 244, 244, 273, 296, 296, 311], "ζ = 1/4*": [57, 63, 102, 197, 206, 206, 239, 246, 269, 294, 300, 318], "ζ = 1/2": [96, 113, 143, 181, 198, 212, 230, 241, 255, 290, 311, 320], "ζ = 3/4*": [115, 125, 146, 187, 190, 208, 219, 228, 240, 299, 311, 352], "ζ = 1": [118, 118, 158, 186, 186, 192, 222, 222, 233, 307, 307, 374]}, "(ζ, ζ, ζ)": {"ζ = 0": [0, 0, 0, 206, 206, 210, 244, 244, 273, 296, 296, 311], "ζ = 1/8*": [38, 38, 67, 205, 205, 207, 244, 244, 272, 296, 296, 313], "ζ = 1/4*": [70, 70, 120, 200, 200, 204, 243, 243, 269, 295, 295, 315], "ζ = 3/8*": [94, 94, 146, 193, 193, 216, 243, 243, 261, 291, 291, 312], "ζ = 1/2": [105, 105, 150, 189, 189, 234, 242, 242, 248, 289, 289, 311]}}, "density_of_states": {"bin_width_cm-1": 20, "percent_of_modes": [0, 0, 1, 1, 3, 10, 3, 6, 0, 16, 9, 15, 9, 1, 9, 9, 4, 2, 1]}, "mean_frequency_cm-1": 216, "mean_frequency_by_element_cm-1": {"Zr": 220, "Fe": 213, "Ir": 138, "Al": 292}, "debye_temperature_of_the_mean_frequency_K": 414, "widest_gap_cm-1": 22, "branch_groups": [{"branches": 3, "range_cm-1": [0, 158], "kinetic_energy_percent": {"Ir": 80, "Zr": 14}}, {"branches": 6, "range_cm-1": [180, 273], "kinetic_energy_percent": {"Fe": 46, "Zr": 36}}, {"branches": 3, "range_cm-1": [289, 374], "kinetic_energy_percent": {"Al": 81, "Zr": 14}}], "zero_point_energy_meV_per_atom": 40.1, "vibrational_free_energy_meV_per_atom": {"50 K": 40, "100 K": 38, "200 K": 25, "298 K": 1, "600 K": -111, "1000 K": -320}, "vibrational_entropy_J_per_K_mol_atoms": {"50 K": 1.4, "100 K": 6.8, "200 K": 18.3, "298 K": 26.9, "600 K": 43.5, "1000 K": 56.0}, "isochoric_heat_capacity_J_per_K_mol_atoms": {"50 K": 3.9, "100 K": 12.3, "200 K": 20.2, "298 K": 22.6, "600 K": 24.3, "1000 K": 24.7}, "isochoric_specific_heat_at_298_K_J_per_g_K": 0.247, "mean_on_site_force_constant_N_per_m": {"Zr": 280, "Fe": 154, "Ir": 239, "Al": 139}, "rms_displacement_along_one_axis_at_298_K_Å": {"Zr": 0.053, "Fe": 0.062, "Ir": 0.054, "Al": 0.067}, "rms_displacement_along_one_axis_at_0_K_Å": {"Zr": 0.031, "Fe": 0.039, "Ir": 0.027, "Al": 0.047}}, "structure": {"cell": {"a": 6.183}, "sites": [["Zr", "4a", 0, 0, 0], ["Fe", "4c", 0.25, 0.25, 0.25], ["Ir", "4d", 0.75, 0.75, 0.75], ["Al", "4b", 0.5, 0.5, 0.5]], "relaxed_in": "r²SCAN", "starting_structure": "a calculated one from the Open Quantum Materials Database"}, "ground_state": {"method": "r²SCAN", "program": "dft", "energy_above_hull_meV_per_atom": 122, "magnetic_order": "none"}, "notes_on_the_results": {"notes": ["The zone's boundary is listed only where a wave doubles the cell. The softest mode there has 77% of its kinetic energy on Ir and 19% on Zr, and moves the atoms mostly across the wavevector. Ir moves furthest."]}, "run_times": {"this_property": ["r²SCAN single point, 5 runs (4 atoms, 1,024 k-points): 9 to 40 s each on 4 vCPUs (AMD EPYC), summing to 2.6 min.", "r²SCAN single point, 14 runs: from 12 s (8 atoms, 512 k-points) to 45 s (16 atoms, 256 k-points) on 16 vCPUs (AMD EPYC), summing to 6.1 min.", "r²SCAN DFPT permittivity and Born charges with their ground state (4 atoms, 9×9×9 k-mesh, 12×12×12 k-mesh for the density and further k-points of its own for the field's response): 42 s on 4 vCPUs (AMD EPYC).", "phonopy, phonon spectrum and thermal properties from given force constants (4 atoms): 2 s on 4 vCPUs (AMD EPYC).", "phonopy, phonon density of states from given force constants (4 atoms): 3 s on 4 vCPUs (AMD EPYC).", "phonopy, phonon dispersion from given force constants (4 atoms): 2 s on 4 vCPUs (AMD EPYC).", "Together these used 1.9 vCPU-hours."]}}